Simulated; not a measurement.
{"formula": "Ba2TiGe2O8", "space_group": "P4bm", "property": "the electronic and static permittivities, Born charges and optical vibrations at Γ", "method": {"name": "the dielectric response, starting from the crystal as relaxed in r²SCAN+D4", "program": "our DFT code", "run_in": "r²SCAN+D4", "as_run": ["Our DFT code calculated the response to a field by perturbation theory in r²SCAN, and the vibrations at Γ from displacements in r²SCAN+D4, for the relaxed crystal."], "by_quantity": ["birefringence: r²SCAN, of the electrons alone, at long wavelengths; in size", "electronic permittivity: r²SCAN", "refractive index: r²SCAN, of the electrons alone, at long wavelengths"], "in_general": "Perturbation theory gives the electronic permittivity and, except in most magnets, the Born charges. Where it can't take the ground state's functional, another stands in. Harmonic vibrations give the ions' part. Against measurements, r²SCAN's electronic permittivity was typically 5% off (HSE06's 2%), at worst 31% high or 66% low, and the top frequency 3%. Across 120 crystals, r²SCAN's static permittivity was typically 4% off below 20, and 21% above. Our DFT code gives the electrons' response and force constants. A repeat uses VASP. Our own scripts take slopes where runs give only forces or Berry phases, impose symmetry and sum rules, find the modes, and apply Gonze and Lee's formulas."}, "notes": ["Our DFT code calculated the response to a field by perturbation theory in r²SCAN, and the vibrations at Γ from displacements in r²SCAN+D4, for the relaxed crystal."], "values": {"electronic_permittivity": "3.29 (in r²SCAN)", "static_permittivity": 19.9, "refractive_index": "1.815 (in r²SCAN)", "birefringence": "0.034 (in r²SCAN)", "lowest_optical_vibration_at_Γ_in_cm⁻¹": 35, "highest_vibration_at_Γ_without_the_longitudinal_shift_in_cm⁻¹": 903, "highest_vibration_at_Γ_with_the_longitudinal_shift_in_cm⁻¹": 936}, "structure": {"cell": {"a": 8.746, "c": 5.336}, "sites": [["Ba", "4c", 0.172, 0.672, 0], ["Ti", "2a", 0, 0, 0.4439], ["Ge", "4c", 0.3681, 0.8681, 0.4795], ["O", "2a", 0, 0, 0.76], ["O", "2b", 0.5, 0, 0.3417], ["O", "4c", 0.3732, 0.8732, 0.7997], ["O", "8d", 0.0808, 0.1983, 0.3304]], "relaxed_in": "r²SCAN+D4", "starting_structure": "a measured one from the Crystallography Open Database"}, "notes_on_the_results": {"notes": ["Electronic permittivity ε∞, with the ions held: 3.33 in the plane of a and b and 3.21 along c, with a mean of 3.29. Well below the gap and above the vibrations, the mean gives a refractive index of 1.815, and the birefringence is 0.034, with the lower index for a field along c.", "Born charges in e, as means over directions, with their range over an element's sites: Ba +2.73, Ti +3.99, Ge +3.21, O −2.15 to −1.54.", "Static permittivity, with the ions free and the cell held: 25.7 in the plane of a and b and 8.35 along c, with a mean of 19.9. Of the 16.6 that the ions add to the mean, 10.6 comes from the vibration at 37 cm⁻¹ (kinetic energy 59% Ba, 27% O and 10% Ge) and 1.61 from that at 293 cm⁻¹ (77% O and 16% Ge). The polar vibrations' mean frequency, weighted by what each adds and taken over inverse squares, is 46 cm⁻¹.", "Optical vibrations at Γ, without the longitudinal shift, run from 35 to 903 cm⁻¹, and number 75. The lowest one's kinetic energy is 100% Ba, and the highest one's 87% O. With the field that a long polar wave brings, the highest frequency in any direction is 936 cm⁻¹, and that vibration's kinetic energy is 77% O and 16% Ti."]}, "run_times": {"this_calculation": ["Our DFT code, r²SCAN+D4 finite-difference Γ-point phonons with their ground state (26 atoms, 24 k-points): 2.0 min on 16 vCPUs (Intel Xeon).", "Our DFT code, r²SCAN DFPT permittivity and Born charges with their ground state (26 atoms, 24 k-points, further k-points of its own for the field's response): 21 s on 16 vCPUs (Intel Xeon).", "Together these used 37 vCPU-minutes."]}}